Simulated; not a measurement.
{"formula": "C2H2CaO4", "space_group": "P4_32_12", "property": "spin–orbit splittings at the band edges", "method": {"name": "r²SCAN with spin–orbit coupling", "program": "dft", "known_error": "In our tests on 11 semiconductors with no atom heavier than tellurium, r²SCAN's split-off energies were typically 5% under the measured ones (in Carrier and Wei, arXiv:cond-mat/0403409), while its gaps are usually too narrow, and its spin splittings have had only one test against measurement (Sakano et al., arXiv:1205.3005)."}, "notes": ["The bands, and so the gap, were made self-consistent with spin–orbit coupling, with no atom moved.", "Coordinates of k are in the reciprocal axes of the conventional cell.", "The remaining notes are on the crystal's structure and ground state.", "The gap in r²SCAN+rVV10 is typically 20 to 30% too narrow, by our tests."], "structure": {"cell": {"a": 6.793, "c": 8.912}, "sites": [["Ca", "4a", 0.211, 0.211, 0], ["H", "8b", 0.1086, 0.6733, 0.1855], ["C", "8b", 0.1806, 0.701, 0.0766], ["O", "8b", 0.0552, 0.2784, 0.245], ["O", "8b", 0.1251, 0.7843, 0.4612]], "relaxed_in": "r²SCAN+rVV10", "starting_structure": "a measured one from the Crystallography Open Database"}, "values": {"r²SCAN_gap_without_the_coupling_eV": 5.15, "r²SCAN_gap_with_the_coupling_eV": 5.15, "valence_top_at": "near k = (0, 0, 0.17)", "conduction_bottom_at": "M", "valence_spin_splitting_meV": 2, "conduction_spin_splitting_meV": 0}, "ground_state": {"method": "r²SCAN+rVV10", "program": "dft", "energy_above_hull_meV_per_atom": 147, "magnetic_order": "none"}, "notes_on_the_results": {"notes": ["Without the coupling, neither edge is a threefold level that lies clear of the other bands, so no split-off energy is given.", "Spins at the valence edge: the band's two branches lie 1.6 meV apart. The edge lies 0.118 Å⁻¹ from Γ, where time reversal makes them meet, and 1.9 meV higher than the band there. That is more than the splitting, so the edge has been moved by something else, and no linear coefficient describes it.", "Spins at the conduction edge: the band's two branches lie within 1 meV of each other. At M the level is fourfold, or nearly, so no one linear coefficient describes it."]}, "run_times": {"this_property": ["r²SCAN single point (36 atoms, 36 k-points): 18 s on 4 vCPUs (AMD EPYC).", "r²SCAN single point (36 atoms, 96 k-points): 14 s on 16 vCPUs (AMD EPYC).", "r²SCAN single point with band energies, 2 runs (36 atoms, 36 k-points): 16 s (bands at 20 k-points) and 19 s (bands at 42 k-points) on 16 vCPUs (AMD EPYC).", "r²SCAN+SOC single point with band energies (36 atoms, 36 k-points, with a search for the band edges over many further k-points): 1.7 min on 16 vCPUs (AMD EPYC).", "Together these used 42 vCPU-minutes."]}}